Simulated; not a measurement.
{"conductor": "RuAl (CsCl type)", "boundary": "Σ51 (117)[1-10] symmetric tilt boundary", "disorientation_deg": 22.8, "series": ["The resistance of grain boundaries in RuAl (CsCl type): symmetric tilt about [1-10]", "The resistance of the Σ51 (117)[1-10] symmetric tilt boundary in cubic conductors"], "method": "Landauer transmission at zero bias between two semi-infinite perfect crystals, from plane-wave PAW DFT in our DFT code, in r²SCAN, PBEsol and LDA, all on one structure. The junction's potential comes from a slab of 233 atoms, with about 15 Å or more of each crystal, k-points that span 57 Å or more, Fermi–Dirac occupations at 300 K and no search for lower electronic states. Each crystal's potential comes from a bulk run of its own. The plane waves fade out smoothly around 450 eV in r²SCAN, 360 eV in PBEsol and 450 eV in LDA. The conductance per area, G, is averaged over the electrons' energies at 300 K, with the atoms at rest, and is summed over 211 inequivalent k-points in r²SCAN, on a fixed mesh of 28×28. With G₁ and G₂ the perfect crystals' ballistic conductances, the specific resistance is 1/G − (1/G₁ + 1/G₂)/2, a formula that takes the arriving electrons' directions to be randomised. G is both spins' sum, as if they mixed freely in the crystals. 1 fΩ m² is 10⁻¹⁵ Ω m². In r²SCAN, PBEsol and LDA we left out the program's second self-consistent run, at 300 K and on refined k-points.", "structure_found_by": "The clean boundary is flat, ordered and at 0 K. 750 trials on interatomic potentials, ranked by the learned potential PET-MAD, proposed its forms, at the crystal's own composition. r²SCAN relaxed the best in a periodic bicrystal, whose boundaries are about 13 Å apart, and this is the lowest that ended soundly, or the simplest that ties with it. It was then set between two perfect crystals at r²SCAN's lattice, which were held at the offset of that bicrystal's grains, and r²SCAN relaxed the 19 Å between them again, in a slab with about 7 Å or more of each.", "tests": "On 15 ordered grain boundaries in 11 conductors, 25 Å of each crystal in the slab changed the resistance by at most 0.5%. Relaxing a region about 10 Å thicker around each of those boundaries changed its resistance by at most 2%. As a second code, SIESTA with TBtrans repeated 200 of our smaller ordered boundaries in PBEsol, on the same structures and by the same formula. Of those, 95 had a guest, and 183 were drawn at random. It gave no result on 2 more. Our DFT code's whole resistance differed from SIESTA's by a median 1.3%, and by at most 20%.", "lab_check": "We found no usable measurement of the resistance of a boundary or fault in such a compound. On elemental metals' clean boundaries this method missed its lab check, as in earlier studies, since real polycrystals resisted up to several times as much.", "doubts": ["Some of these results are doubtful; see the notes after them."], "results": {"r²SCAN": {"specific_resistance_fOhm_m2": 0.678, "conductance_per_fOhm_m2": 0.6868, "perfect_crystal's_ballistic_conductance_per_fOhm_m2": 1.29, "percent_of_channels_reflected": 46.6, "specific_resistance_by_spin_fOhm_m2": {"up": 1.3, "down": 1.41}, "change_in_the_resistance_on_every_other_k_point_percent": 0.2}, "PBEsol": {"specific_resistance_fOhm_m2": 0.593, "conductance_per_fOhm_m2": 0.7313, "perfect_crystal's_ballistic_conductance_per_fOhm_m2": 1.29, "percent_of_channels_reflected": 43.4, "specific_resistance_by_spin_fOhm_m2": {"up": 1.19, "down": 1.18}, "change_in_the_resistance_on_every_other_k_point_percent": 0.0}, "LDA": {"specific_resistance_fOhm_m2": 0.591, "conductance_per_fOhm_m2": 0.7327, "perfect_crystal's_ballistic_conductance_per_fOhm_m2": 1.29, "percent_of_channels_reflected": 43.3, "specific_resistance_by_spin_fOhm_m2": {"up": 1.18, "down": 1.18}, "program's_estimate_of_the_k_sum's_error_in_the_conductance_percent": 0.5}}, "range_across_methods_as_percent_of_their_mean": 14.0, "resistivity_that_one_such_boundary_across_a_line_every_10_nm_would_add_uOhm_cm": {"r²SCAN": 6.78, "PBEsol": 5.93, "LDA": 5.91}, "copper_calculated_likewise": {"boundary": "Σ5 (210)[001] symmetric tilt boundary", "specific_resistance_fOhm_m2": {"r²SCAN": 0.142, "PBEsol": 0.14, "LAK": 0.146}, "this_boundary's_over_that": {"r²SCAN": 4.8, "PBEsol": 4.2}}, "the_boundary": {"about": "In r²SCAN, for the clean boundary in the periodic bicrystal. A bond joins unlike atoms within 3.23 Å. An atom is disturbed if its neighbours lie, as a root mean square, over a tenth of the shortest bond from their places in either grain.", "lattice_constants_A": [2.983, 2.983, 2.983], "energy_J_m2": 1.546, "excess_volume_A3_per_A2": 0.19, "repeat's_area_A2": 63.5, "the_boundary's_plane_is": "a mirror", "disturbed_atoms_per_nm2": 39.3, "net_bonds_missing_per_nm2": 9.4, "shortest_distances_A": {"bicrystal": {"Al–Al": 2.67, "Al–Ru": 2.41, "Ru–Ru": 2.57}, "bulk": {"Al–Al": 2.98, "Al–Ru": 2.58, "Ru–Ru": 2.98}}}, "its_electrons": {"method": "r²SCAN", "percent_reflected_at_0.15_eV_below_the_Fermi_level_at_it_and_0.15_eV_above": [46, 47, 47], "least_and_most_Bader_charge_e": {"between_the_crystals": {"Al": [1.87, 2.14], "Ru": [-2.48, -1.27]}, "in_the_lower_crystal": {"Al": 2.12, "Ru": -2.12}}, "least_and_most_moment_muB": {"Al": [0.0, 0.0], "Ru": [-0.29, 0.44]}}, "structure": {"repeat_in_the_plane_A": [[4.2186, 0.0, 0.0], [2.1093, 15.0636, 0.0]], "lower_crystal": {"fills_the_heights_below_A": 3.334, "vectors_A": [[4.2186, 0.0, 0.0], [2.1093, 15.0636, 0.0], [2.1093, 2.0675, 0.4177]], "atoms_A": [["Ru", 3.164, 5.76, 4.483], ["Al", 3.164, 7.532, 6.363]]}, "atoms_between_A": [["Al", 3.164, 8.131, 3.439], ["Ru", 3.164, 1.622, 3.638], ["Al", 5.273, 10.194, 3.856], ["Ru", 1.055, 3.693, 4.052], ["Al", 3.164, 12.26, 4.273], ["Ru", 3.164, 5.768, 4.476], ["Al", 5.273, 14.312, 4.689], ["Ru", 5.273, 7.84, 4.906], ["Al", 1.055, 1.312, 5.098], ["Ru", 3.164, 9.913, 5.332], ["Al", 3.164, 3.388, 5.503], ["Ru", 5.273, 11.962, 5.755], ["Al", 1.055, 5.482, 5.927], ["Ru", 3.164, 14.008, 6.173], ["Al", 3.164, 7.548, 6.372], ["Ru", 3.164, 1.002, 6.554], ["Al", 5.273, 9.613, 6.806], ["Ru", 1.055, 3.097, 6.934], ["Al", 3.164, 11.692, 7.241], ["Ru", 3.164, 5.178, 7.371], ["Al", 5.273, 13.733, 7.661], ["Ru", 1.055, 7.249, 7.845], ["Al", 1.055, 0.691, 8.007], ["Ru", 3.164, 9.316, 8.249], ["Al", 3.164, 2.746, 8.364], ["Ru", 5.273, 11.42, 8.707], ["Al", 1.055, 4.908, 8.775], ["Ru", 3.164, 13.479, 9.227], ["Al", 3.164, 6.98, 9.358], ["Ru", 3.164, 0.397, 9.56], ["Al", 5.273, 8.965, 9.712], ["Ru", 1.055, 2.455, 9.777], ["Al", 3.164, 11.128, 10.064], ["Ru", 3.164, 4.578, 10.13], ["Al", 5.273, 13.314, 10.894], ["Ru", 1.055, 6.654, 11.033], ["Al", 1.055, 0.176, 11.152], ["Ru", 3.164, 8.79, 11.159], ["Al", 3.164, 2.218, 11.269], ["Al", 1.055, 4.247, 11.391], ["Ru", 5.273, 10.908, 11.439], ["Al", 3.164, 10.626, 12.725], ["Al", 5.273, 8.629, 12.725], ["Al", 3.164, 6.868, 12.725], ["Ru", 3.164, 4.456, 12.725], ["Ru", 1.055, 2.199, 12.725], ["Ru", 3.164, 0.083, 12.725], ["Ru", 3.164, 13.031, 12.725], ["Ru", 5.273, 10.908, 14.011], ["Al", 1.055, 4.247, 14.059], ["Al", 3.164, 2.218, 14.182], ["Ru", 3.164, 8.79, 14.291], ["Al", 1.055, 0.176, 14.298], ["Ru", 1.055, 6.654, 14.417], ["Al", 5.273, 13.314, 14.556], ["Ru", 3.164, 4.578, 15.32], ["Al", 3.164, 11.128, 15.386], ["Ru", 1.055, 2.455, 15.673], ["Al", 5.273, 8.965, 15.738], ["Ru", 3.164, 0.397, 15.89], ["Al", 3.164, 6.98, 16.092], ["Ru", 3.164, 13.479, 16.223], ["Al", 1.055, 4.908, 16.676], ["Ru", 5.273, 11.42, 16.743], ["Al", 3.164, 2.746, 17.086], ["Ru", 3.164, 9.316, 17.201], ["Al", 1.055, 0.691, 17.443], ["Ru", 1.055, 7.249, 17.605], ["Al", 5.273, 13.733, 17.789], ["Ru", 3.164, 5.178, 18.079], ["Al", 3.164, 11.692, 18.209], ["Ru", 1.055, 3.097, 18.516], ["Al", 5.273, 9.613, 18.644], ["Ru", 3.164, 1.002, 18.896], ["Al", 3.164, 7.548, 19.078], ["Ru", 3.164, 14.008, 19.277], ["Al", 1.055, 5.482, 19.523], ["Ru", 5.273, 11.962, 19.696], ["Al", 3.164, 3.388, 19.947], ["Ru", 3.164, 9.913, 20.118], ["Al", 1.055, 1.312, 20.352], ["Ru", 5.273, 7.84, 20.544], ["Al", 5.273, 14.312, 20.761], ["Ru", 3.164, 5.768, 20.974], ["Al", 3.164, 12.26, 21.177], ["Ru", 1.055, 3.693, 21.399], ["Al", 5.273, 10.194, 21.594], ["Ru", 3.164, 1.622, 21.812], ["Al", 3.164, 8.131, 22.011]], "upper_crystal": {"fills_the_heights_above_A": 22.116, "vectors_A": [[-4.2186, 0.0, 0.0], [-2.1093, -15.0636, 0.0], [-2.1093, -2.0675, 0.4177]], "atoms_A": [["Ru", 3.164, 9.304, 17.208], ["Al", 3.164, 7.532, 19.088]]}}, "notes_on_the_results": {"doubts": ["In PBEsol and LDA: the program warned of lost moment."]}, "run_times": ["r²SCAN relaxation between two leads, in our DFT code (157 atoms): 383 s on 32 vCPUs (AMD EPYC).", "r²SCAN transmission in our DFT code (233 atoms): 379 s on one H100.", "PBEsol transmission in our DFT code (233 atoms): 278 s on one H100.", "LDA transmission in our DFT code (233 atoms): 329 s on one H100."]}